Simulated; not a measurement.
{"material": "amorphous SiO₂/largely crystalline HfO₂ with an oxide layer of Ta, at 10.9×10¹⁴ cations/cm²", "family": "thinner and thicker dipole layers between amorphous silica and largely crystalline hafnia", "design": {"dopant": "Ta", "codopant": null, "share": 50, "cations": 12}, "added_cations_1e14_per_cm2": {"Ta": 10.88}, "method": "Learned potentials made this structure. NEP89 quenched the two films, and PET-MAD relaxed them, and then, with every mass set to 25 u, melted the middle of the stack at 5000 K, held it at 3200 K for 4.5 ps, cooled it to 1400 K in 9 ps and then to 100 K, and relaxed it. r²SCAN at 500 eV (PAW, Γ point, dipole correction) then relaxed it for up to 12 steps, towards 0.12 eV/Å. Atoms tagged 0 stayed where the potentials put them, and those tagged 2 moved as one body. The undoped stacks' and crystalline oxides' values were calculated beforehand in the DFT code, with the same PAW files. A threshold shift is the vacuum step of a blank, which is the same stack with a layer of HfO₂, less this stack's. The blank's layer has as many cations as this one. What HSE06 adds to the blank is taken from a blank with eight. No cell was tested for whether bonds still join the silica to the hafnia.", "check_against_measurements": "At this dose the method failed its check. With La, Al and Y, mean shifts from the blank were 0.37 V off, where predicting no shift gives 0.29, though the three came out in the measured order. From the stack with no layer, which wasn't the check's zero, they were 0.20 V off. The measured values were interpolated or scaled from other doses, and the other elements and quantities are unchecked at this one. Measured with Ta alone, in other stacks: about +0.1 V from a cap of unknown dose (Sato et al., VLSI Symposium 2008).", "limits": "There is no silicon channel, gate metal or fixed charge, and the layer was put at the interface by hand. The potentials have no explicit long-range electrostatics. PET-MAD's energies favour large dipoles more than r²SCAN's do, so it probably exaggerates differences between layers. The slab's free faces can set its gap. The melt's height is fixed by an assumed volume for each oxide, which the added thickness mostly repeats.", "note": "This is one small glass. Its step scatters from glass to glass by 0.6 to 1.2 V, depending on the layer, so only the mean of many is a prediction. A state's shares are as the DFT code divides it among the atoms, and another division would give other shares.", "zero_of_the_shifts": "The blank only adds HfO₂ to HfO₂, which should shift nothing, yet its vacuum step lies 0.41 ± 0.05 V from that of the stack with no layer, for an unknown cause. So the zero of these shifts is unsure by about that much, and those from the blank were mostly more negative than the measured ones. This layer's mean shift is negative from the blank and positive from the stack with no layer, so the calculation doesn't show which way it moves a threshold.", "threshold_shift_of_all_cells_V": {"mean": -0.365, "standard_error": 0.061, "cells": 128, "mean_from_the_stack_with_no_layer": 0.045}, "r2SCAN": {"vacuum_step_hafnia_less_silica_eV": -1.493, "slab_gap_eV": 3.782, "highest_filled_state_shares": {"O": 0.95, "Si": 0.0, "Hf": 0.04, "Ta": 0.01}, "lowest_empty_state_shares": {"O": 0.33, "Si": 0.01, "Hf": 0.01, "Ta": 0.65}, "threshold_shift_V": 0.348, "largest_force_left_eV_per_angstrom": 0.095, "dopants": {"Ta": {"effective_coordination_number": 4.94, "oxygen_bond_angstrom": 1.929, "share_of_its_oxygens_on_Si": 0.14, "share_of_its_oxygens_on_Hf": 0.53}}, "Si_O_Si_bridges": 45, "oxygens_on_one_Si": 6, "O_O_bonds": 0}, "structure_from_the_learned_potentials": {"cell_angstrom": [10.5, 10.5, 31.0], "elements": "O Si Si O O Si Si O O Si O O Si O O O O O Si O O O O O O O O O Si O O Si O O O Si Si O O O Si O O O Si O O Si O O Si Si Si O Si O O O O Si O O Si Si Si O Si Si O O O O O O Hf O Hf Hf O O O O Hf Hf O Hf O O O O O O Hf Hf O O Hf Hf O O Hf O O Hf Hf O O O O Hf Hf O O Hf O O Hf O O O O O Hf O O Hf O Hf O Hf O O O O Hf O O O Hf O O O O Hf O Ta O O Ta O O O O O O Ta O Ta O Ta Ta O Ta O O O Ta O O O O O O Ta O O O Ta O O Ta Ta O O O O", "tags": "011101000001011010001111010101010000000011110111101000111001010111011001112211222121221112221211221122122221111211211122121212111222221211221121111111111111111111111111111111111111111111", "positions_angstrom": [[0.079, 10.281, 7.464], [6.938, 5.232, 13.535], [6.967, 5.799, 10.644], [1.02, 3.582, 9.613], [1.404, 2.57, 7.26], [6.933, 3.399, 8.877], [5.028, 10.358, 6.829], [2.867, 2.865, 5.15], [10.083, 4.404, 7.484], [9.795, 4.608, 5.873], [2.537, 8.238, 8.233], [8.035, 4.224, 14.232], [1.362, 2.436, 5.639], [9.071, 8.997, 11.491], [4.985, 0.359, 10.898], [9.0, 10.304, 5.305], [8.107, 6.882, 10.27], [5.268, 10.115, 8.408], [1.043, 3.939, 8.06], [8.203, 4.44, 5.521], [8.701, 9.103, 8.879], [5.625, 6.527, 11.175], [9.999, 2.704, 11.592], [0.692, 8.947, 9.941], [4.459, 1.349, 6.525], [0.912, 10.05, 12.339], [0.972, 0.906, 5.249], [4.164, 8.37, 10.189], [0.024, 10.211, 5.827], [0.926, 4.85, 11.913], [4.045, 9.175, 6.296], [5.882, 1.713, 11.043], [6.815, 3.069, 7.304], [0.403, 8.743, 5.306], [2.076, 5.134, 7.665], [9.358, 0.05, 8.517], [3.682, 5.298, 7.887], [0.218, 3.483, 5.112], [10.279, 6.094, 5.423], [7.656, 1.917, 5.186], [4.166, 6.786, 10.581], [0.584, 7.474, 12.204], [7.339, 4.943, 11.97], [5.823, 2.484, 9.619], [0.621, 7.326, 6.046], [3.928, 5.644, 9.447], [5.075, 2.541, 12.163], [5.226, 9.576, 9.939], [6.649, 9.038, 10.434], [2.228, 7.192, 5.835], [0.194, 8.928, 11.501], [4.264, 2.882, 5.996], [7.805, 0.562, 6.05], [8.265, 0.832, 7.595], [8.857, 2.042, 10.662], [8.388, 3.081, 9.51], [6.68, 4.949, 9.294], [6.435, 10.212, 6.046], [4.238, 3.925, 7.254], [1.435, 6.298, 11.469], [4.31, 6.599, 7.134], [1.217, 6.486, 9.867], [3.308, 7.849, 6.844], [0.933, 3.379, 11.214], [1.131, 7.789, 8.895], [9.643, 0.855, 9.867], [7.058, 3.302, 5.734], [8.136, 8.502, 10.263], [3.042, 6.493, 11.723], [5.545, 3.432, 5.117], [0.199, 7.421, 7.63], [5.736, 1.983, 17.299], [3.953, 1.68, 20.157], [1.182, 7.187, 16.872], [4.188, 3.772, 24.362], [0.306, 3.774, 25.837], [8.643, 7.308, 20.183], [0.942, 2.388, 16.91], [5.603, 5.526, 23.879], [3.074, 5.521, 24.074], [2.748, 0.27, 25.885], [3.796, 10.319, 18.071], [6.852, 2.021, 25.463], [5.114, 8.492, 17.995], [8.325, 5.522, 24.075], [6.852, 9.02, 25.463], [1.502, 3.767, 21.534], [9.79, 7.272, 22.038], [7.348, 5.77, 20.842], [7.997, 7.27, 25.886], [5.557, 3.774, 25.834], [5.601, 2.024, 23.877], [0.66, 5.57, 21.639], [1.603, 9.019, 25.464], [1.387, 4.277, 17.76], [9.71, 0.214, 22.268], [1.602, 5.52, 25.465], [4.189, 7.272, 24.364], [9.873, 9.128, 20.179], [9.52, 3.854, 22.288], [1.602, 2.021, 25.463], [0.307, 0.274, 25.836], [1.866, 7.282, 21.972], [9.44, 3.772, 24.363], [9.439, 7.273, 24.363], [0.306, 7.276, 25.839], [0.352, 2.025, 23.879], [2.167, 9.085, 20.124], [4.805, 8.839, 20.06], [3.342, 7.332, 20.503], [5.553, 5.323, 21.734], [3.075, 9.02, 24.075], [9.687, 5.297, 20.206], [8.515, 0.118, 20.602], [7.998, 0.27, 25.885], [7.516, 3.303, 19.049], [7.931, 6.987, 17.093], [4.338, 3.758, 22.299], [2.747, 7.268, 25.887], [3.074, 2.023, 24.073], [7.551, 8.792, 21.166], [8.324, 9.022, 24.074], [5.722, 9.24, 21.776], [2.748, 3.771, 25.888], [3.468, 5.493, 16.398], [9.438, 0.272, 24.361], [4.383, 0.212, 22.311], [5.198, 2.007, 21.711], [4.368, 5.628, 20.268], [4.188, 0.272, 24.362], [5.556, 0.276, 25.835], [0.353, 5.526, 23.88], [8.324, 2.023, 24.073], [5.556, 7.275, 25.838], [0.7, 9.053, 21.681], [0.353, 9.025, 23.879], [1.607, 0.569, 21.394], [5.142, 9.599, 16.117], [6.853, 5.52, 25.464], [5.603, 9.025, 23.88], [4.718, 7.332, 22.194], [8.007, 0.497, 18.64], [7.998, 3.77, 25.887], [0.434, 2.163, 21.795], [0.386, 3.636, 15.345], [3.712, 5.68, 14.606], [9.643, 6.293, 15.508], [1.887, 6.323, 14.26], [8.274, 10.185, 14.732], [4.604, 1.468, 14.6], [7.483, 1.522, 11.396], [4.387, 7.454, 14.167], [5.809, 7.16, 16.479], [9.366, 7.14, 18.365], [1.715, 6.155, 19.736], [0.757, 0.055, 14.246], [9.34, 2.126, 20.491], [9.216, 4.422, 15.668], [3.609, 7.274, 18.34], [2.665, 0.434, 19.597], [3.475, 2.379, 13.207], [6.741, 9.671, 13.775], [8.345, 3.948, 20.644], [6.688, 0.645, 21.297], [9.471, 0.73, 13.733], [7.099, 6.807, 13.973], [5.996, 8.177, 14.838], [7.781, 8.667, 15.91], [2.249, 2.583, 11.706], [2.142, 1.26, 13.952], [6.915, 7.784, 18.696], [5.429, 4.919, 14.039], [0.358, 0.697, 16.001], [0.715, 7.524, 15.068], [2.903, 1.984, 16.615], [1.335, 1.364, 18.752], [1.83, 9.045, 14.917], [2.136, 5.94, 17.889], [6.741, 3.484, 21.622], [9.278, 2.847, 17.06], [7.653, 1.978, 17.648], [4.435, 0.988, 16.409], [7.711, 1.004, 15.906], [3.061, 3.983, 13.945], [9.884, 8.894, 14.533], [7.864, 5.008, 16.891]]}, "structure_after_r2SCAN": {"cell_angstrom": [10.5, 10.5, 31.0], "elements": "O Si Si O O Si Si O O Si O O Si O O O O O Si O O O O O O O O O Si O O Si O O O Si Si O O O Si O O O Si O O Si O O Si Si Si O Si O O O O Si O O Si Si Si O Si Si O O O O O O Hf O Hf Hf O O O O Hf Hf O Hf O O O O O O Hf Hf O O Hf Hf O O Hf O O Hf Hf O O O O Hf Hf O O Hf O O Hf O O O O O Hf O O Hf O Hf O Hf O O O O Hf O O O Hf O O O O Hf O Ta O O Ta O O O O O O Ta O Ta O Ta Ta O Ta O O O Ta O O O O O O Ta O O O Ta O O Ta Ta O O O O", "tags": "011101000001011010001111010101010000000011110111101000111001010111011001112211222121221112221211221122122221111211211122121212111222221211221121111111111111111111111111111111111111111111", "positions_angstrom": [[0.079, 10.281, 7.464], [7.04, 5.293, 13.581], [7.019, 5.79, 10.666], [1.054, 3.583, 9.614], [1.404, 2.57, 7.26], [6.98, 3.379, 8.879], [5.028, 10.358, 6.829], [2.867, 2.865, 5.15], [10.083, 4.404, 7.484], [9.795, 4.608, 5.873], [2.537, 8.238, 8.233], [8.135, 4.307, 14.31], [1.362, 2.436, 5.639], [9.099, 8.986, 11.499], [5.04, 0.348, 10.922], [9.0, 10.304, 5.305], [8.14, 6.879, 10.255], [5.268, 10.115, 8.408], [1.043, 3.939, 8.06], [8.203, 4.44, 5.521], [8.718, 9.102, 8.88], [5.659, 6.5, 11.174], [10.072, 2.689, 11.587], [0.706, 8.941, 9.947], [4.459, 1.349, 6.525], [0.948, 10.051, 12.348], [0.972, 0.906, 5.249], [4.2, 8.356, 10.182], [0.024, 10.211, 5.827], [0.948, 4.868, 11.916], [4.045, 9.175, 6.296], [5.95, 1.696, 11.043], [6.815, 3.069, 7.304], [0.403, 8.743, 5.306], [2.076, 5.134, 7.665], [9.358, 0.05, 8.517], [3.682, 5.298, 7.887], [0.218, 3.483, 5.112], [10.279, 6.094, 5.423], [7.656, 1.917, 5.186], [4.202, 6.774, 10.579], [0.631, 7.482, 12.213], [7.433, 4.994, 12.017], [5.887, 2.437, 9.608], [0.621, 7.326, 6.046], [3.949, 5.633, 9.446], [5.18, 2.572, 12.154], [5.249, 9.574, 9.937], [6.675, 9.026, 10.416], [2.228, 7.192, 5.835], [0.224, 8.927, 11.511], [4.264, 2.882, 5.996], [7.805, 0.562, 6.05], [8.265, 0.832, 7.595], [8.921, 2.037, 10.661], [8.442, 3.063, 9.501], [6.723, 4.917, 9.333], [6.435, 10.212, 6.046], [4.238, 3.925, 7.254], [1.472, 6.309, 11.468], [4.31, 6.599, 7.134], [1.244, 6.487, 9.867], [3.308, 7.849, 6.844], [0.994, 3.397, 11.22], [1.136, 7.786, 8.896], [9.686, 0.842, 9.862], [7.058, 3.302, 5.734], [8.165, 8.497, 10.267], [3.08, 6.495, 11.726], [5.545, 3.432, 5.117], [0.199, 7.421, 7.63], [5.869, 2.145, 17.327], [4.078, 1.858, 20.224], [1.333, 7.249, 16.952], [4.305, 3.968, 24.452], [0.423, 3.97, 25.926], [8.738, 7.496, 20.256], [1.093, 2.49, 16.926], [5.72, 5.722, 23.969], [3.191, 5.717, 24.164], [2.865, 0.466, 25.974], [3.957, 10.483, 18.14], [6.969, 2.217, 25.552], [5.24, 8.633, 18.073], [8.442, 5.718, 24.164], [6.97, 9.216, 25.552], [1.609, 3.962, 21.67], [9.893, 7.463, 22.13], [7.462, 5.942, 20.925], [8.114, 7.466, 25.976], [5.674, 3.97, 25.924], [5.718, 2.22, 23.967], [0.757, 5.756, 21.731], [1.72, 9.215, 25.554], [1.547, 4.372, 17.812], [9.828, 0.405, 22.356], [1.719, 5.716, 25.555], [4.306, 7.468, 24.453], [9.975, 9.319, 20.267], [9.616, 4.038, 22.373], [1.719, 2.217, 25.552], [0.424, 0.47, 25.926], [1.964, 7.458, 22.034], [9.557, 3.968, 24.452], [9.556, 7.469, 24.452], [0.423, 7.472, 25.928], [0.469, 2.221, 23.969], [2.286, 9.26, 20.209], [4.926, 9.007, 20.132], [3.455, 7.501, 20.574], [5.668, 5.511, 21.818], [3.192, 9.216, 24.164], [9.794, 5.484, 20.292], [8.617, 0.308, 20.703], [8.115, 0.466, 25.975], [7.676, 3.447, 19.112], [8.061, 7.09, 17.186], [4.458, 3.951, 22.385], [2.864, 7.464, 25.977], [3.191, 2.219, 24.163], [7.652, 8.982, 21.256], [8.441, 9.218, 24.164], [5.822, 9.431, 21.858], [2.865, 3.967, 25.978], [3.652, 5.545, 16.469], [9.555, 0.468, 24.451], [4.484, 0.402, 22.397], [5.299, 2.193, 21.792], [4.513, 5.813, 20.33], [4.305, 0.468, 24.451], [5.673, 0.472, 25.925], [0.47, 5.722, 23.97], [8.442, 2.219, 24.162], [5.673, 7.471, 25.928], [0.805, 9.24, 21.757], [0.47, 9.221, 23.968], [1.716, 0.768, 21.444], [5.252, 9.694, 16.17], [6.97, 5.716, 25.554], [5.72, 9.221, 23.969], [4.81, 7.52, 22.276], [8.104, 0.665, 18.737], [8.115, 3.966, 25.977], [0.546, 2.35, 21.889], [0.518, 3.757, 15.391], [3.815, 5.706, 14.665], [9.758, 6.391, 15.576], [1.997, 6.368, 14.313], [8.392, 10.258, 14.805], [4.741, 1.551, 14.622], [7.55, 1.507, 11.394], [4.503, 7.486, 14.254], [5.952, 7.275, 16.567], [9.491, 7.31, 18.445], [1.856, 6.276, 19.803], [0.883, 0.079, 14.258], [9.468, 2.301, 20.583], [9.338, 4.522, 15.727], [3.733, 7.427, 18.398], [2.804, 0.596, 19.665], [3.588, 2.429, 13.21], [6.857, 9.735, 13.853], [8.459, 4.124, 20.717], [6.789, 0.828, 21.39], [9.579, 0.769, 13.77], [7.198, 6.866, 14.024], [6.104, 8.242, 14.902], [7.912, 8.74, 15.974], [2.343, 2.663, 11.721], [2.311, 1.226, 13.897], [7.041, 7.92, 18.786], [5.528, 4.957, 14.062], [0.52, 0.811, 15.984], [0.86, 7.58, 15.156], [3.033, 2.057, 16.603], [1.486, 1.485, 18.767], [1.976, 9.093, 14.963], [2.317, 6.024, 17.976], [6.84, 3.664, 21.666], [9.427, 2.933, 17.109], [7.775, 2.126, 17.711], [4.598, 1.098, 16.436], [7.846, 1.073, 15.987], [3.148, 4.006, 14.008], [10.026, 8.955, 14.615], [8.02, 5.103, 16.991]]}, "run_times": ["melt and quench of 2 cells with the learned potential PET-MAD, 64 runs (186 atoms): 2,757 to 5,511 s each on 4 vCPUs (AMD EPYC, Intel Xeon).", "r²SCAN relaxation, 128 runs (186 atoms): 140 to 1,916 s each on 16 vCPUs (AMD EPYC, Intel Xeon).", "HSE06 single point, 4 runs (186 atoms): 699 to 1,373 s each on 16 vCPUs (AMD EPYC, Intel Xeon)."]}